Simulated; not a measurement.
{"formula": "Zr2FeIr3Si4", "space_group": "P-4m2", "property": "relaxed structure and formation energy", "method": {"name": "r²SCAN", "program": "dft", "known_error": "On magnetic metals in our tests, it missed measured formation enthalpies by 0.08 eV per atom and volumes by 2% on average. Its competing phases and elements may have used any of our builds. Put on one zero, their energies agreed within 0.13 meV per atom in nine of ten, but about one magnetic run in fifty ended in another state."}, "notes": ["A learned potential took the relaxation's first steps, and DFT finished it. No distortion of lower symmetry was looked for, except any that an order of spins or orbitals brings, so the crystal may be unstable against one.", "The values with spin–orbit coupling rest on a further run, with no atom moved and the spins started along c. All the others leave it out.", "The hull is built from a list of measured and predicted phases of these elements, in the same method. Most of those were relaxed by a learned potential and then loosely by DFT, which in a few left the potential's cell as it was.", "In our tests the cohesive energies of 22 transition metals missed by 0.4 eV per atom on average, and a compound carries its elements' errors in proportion.", "The states at the Fermi level are averaged over about 0.1 eV.", "A label such as Ir1 counts that element's sites, in the structure's order.", "Our list of phases has no other structure of this formula, so none was compared.", "r²SCAN puts the magnetic metals Cr, Fe and Co too low in energy beside many of their compounds, so one that has been made can seem unstable, most of all where that element is among its competing phases. In our tests, the formation energies of CoSb, Co₂P, Zr₂Co, HfCo₂, FeGe, FeSi and Cr₃Si lay about 0.1 to 0.2 eV per atom above measured ones, but those of Pt's alloys with Cr or Fe (CrPt₃, FePt, FePt₃ and Fe₃Pt) lay about as far below.", "r²SCAN can give a metal moments that are too large, or that the real one lacks, and can choose the wrong order."], "caution": "Some of these results are doubtful; see the notes after them.", "structure": {"cell": {"a": 3.938, "c": 9.944}, "sites": [["Zr", "2g", 0, 0.5, 0.2369], ["Fe", "1a", 0, 0, 0], ["Ir", "1b", 0.5, 0.5, 0], ["Ir", "2g", 0, 0.5, 0.6337], ["Si", "1c", 0.5, 0.5, 0.5], ["Si", "1d", 0, 0, 0.5], ["Si", "2g", 0, 0.5, 0.8677]], "relaxed_in": "r²SCAN", "before_relaxation": {"source": "a calculated one from the Alexandria database", "space_group": "P-4m2", "cell": {"a": 3.997, "c": 9.772}, "sites": [["Zr", "2g", 0, 0.5, 0.2378], ["Fe", "1a", 0, 0, 0], ["Ir", "1b", 0.5, 0.5, 0], ["Ir", "2g", 0, 0.5, 0.6335], ["Si", "1c", 0.5, 0.5, 0.5], ["Si", "1d", 0, 0, 0.5], ["Si", "2g", 0, 0.5, 0.8723]]}}, "values": {"formation_energy_eV_per_atom": -0.851, "energy_above_hull_meV_per_atom": 76, "cohesive_energy_eV_per_atom": 6.46, "band_gap_eV": 0.0, "states_at_fermi_level_per_eV_per_atom": 0.44, "unenhanced_sommerfeld_coefficient_mJ_per_K2_per_mol_of_atoms": 1.03, "density_g_per_cm3": 9.98, "volume_Å3_per_atom": 15.42, "magnetic_order": "antiferromagnetic", "kind_of_order_is_decided_in_this_method": true, "net_moment_μB_per_formula_unit": 0.0, "formation_energy_with_spin_orbit_eV_per_atom": -0.846, "band_gap_with_spin_orbit_eV": 0.0, "states_at_fermi_level_with_spin_orbit_per_eV_per_atom": 0.46, "dimensions_of_bonding": 3, "is_polar": false, "nearest_neighbours_Å": {"Ir–Si": 2.33, "Fe–Si": 2.37, "Zr–Si": 2.97}, "neighbours": {"Zr": "8 Si (4 at 2.97 and 4 at 3.27 Å), 6 Ir at 3.07 Å and 2 Fe at 3.07 Å", "Fe": "4 Si at 2.37 Å, 4 Ir at 2.78 Å and 4 Zr at 3.07 Å [distorted cuboctahedron]", "Ir1": "4 Si at 2.37 Å, 4 Fe at 2.78 Å and 4 Zr at 3.07 Å [distorted cuboctahedron]", "Ir2": "5 Si (1 at 2.33 and 4 at 2.38 Å) and 4 Zr at 3.07 Å", "Si1 and Si2": "4 Ir at 2.38 Å, 4 Si at 2.78 Å and 4 Zr at 3.27 Å [distorted cuboctahedron]", "Si3": "3 Ir (1 at 2.33 and 2 at 2.37 Å), 2 Fe at 2.37 Å and 4 Zr at 2.97 Å"}, "shortest_distances_of_other_pairs_Å": {"Ir–Ir": 3.85, "Zr–Zr": 3.94, "Fe–Fe": 3.94}, "lowest_mixture_of_other_formulas": [{"formula": "ZrIrSi", "space_group": "Pnma", "share_of_atoms": 0.6, "formation_energy_eV_per_atom": -1.2, "structure_is_from": "the Materials Project"}, {"formula": "Ir3Si4", "space_group": "Pnma", "share_of_atoms": 0.233, "formation_energy_eV_per_atom": -0.707, "structure_is_from": "the Materials Project"}, {"formula": "FeSi", "space_group": "P2_13", "share_of_atoms": 0.1, "formation_energy_eV_per_atom": -0.276, "structure_is_from": "the Materials Project"}, {"formula": "Fe3Si", "space_group": "Pm-3n", "share_of_atoms": 0.067, "formation_energy_eV_per_atom": -0.217, "structure_is_from": "our own calculations"}], "energy_above_that_mixture_meV_per_atom": 76}, "notes_on_the_results": {"notes": ["The formation energy is relative to ω-Zr (lower in r²SCAN than its usual form), ferromagnetic bcc Fe, fcc Ir and diamond Si.", "The Fe₃Si in the mixture lies 15 meV per atom below a measured form, which is in space group Fm-3m (COD 9015475).", "In its magnetic order, a distortion shifts atoms by up to 0.01 Å, which is averaged out in the structure that is given."]}, "run_times": {"relaxation_and_ground_state": ["The learned potential PET-OMat, first guess at the structure, which DFT may not use (10 atoms): 13 s on 4 vCPUs (AMD EPYC).", "r²SCAN single point, 10 runs: from 15 s (10 atoms, 294 k-points, light settings) to 44 s (20 atoms, 150 k-points, light settings) on 4 vCPUs, summing to 4.3 min.", "r²SCAN single point, 12 runs (spin-polarised): from 13 s (20 atoms, 128 k-points, light settings) to 48 s (20 atoms, 280 k-points) on 16 vCPUs, summing to 5.0 min.", "r²SCAN relaxation, 5 runs (spin-polarised): from 21 s (10 atoms, 256 k-points, 6 steps) to 46 s (20 atoms, 135 k-points, 7 steps) on 16 vCPUs (AMD EPYC), summing to 2.6 min.", "r²SCAN single point with band energies (20 atoms, 280 k-points, bands at 156 k-points, spin-polarised): 71 s on 16 vCPUs (AMD EPYC).", "r²SCAN single point with density of states (20 atoms, 72 k-points, 576-point k-mesh for the density of states, spin-polarised): 66 s on 16 vCPUs (Intel Xeon).", "r²SCAN+SOC single point with density of states (20 atoms, 72 k-points, 576-point k-mesh for the density of states): 89 s on 16 vCPUs (AMD EPYC).", "Together these used 3.3 vCPU-hours."]}}